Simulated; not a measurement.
{"formula": "Cu2Au5In", "space_group": "I4/mmm", "property": "optical response and colour of a metal", "method": {"name": "r²SCAN", "program": "dft", "known_error": "In our tests on 21 metals, its reflectance near 633 nm missed the measured one by 4 percentage points in the median, but by 19 to 28 in copper, TiN and AuAl₂, and in an earlier test by 38 in VN."}, "notes": ["The spectrum is that of independent particles, without local fields or spin–orbit coupling. The free electrons' damping isn't calculated, but taken as 0.1 eV. The transitions between bands are smeared by 0.1 eV, and their lifetimes, which would smooth peaks and dips, are left out.", "A reflectance is a flat surface's at normal incidence, and the colour is that of its mirror reflection in daylight. They and ε are means over polarisations. The film is free-standing and has that mean ε, and the sunlight is AM1.5G. The sphere is far smaller than the wavelength, and a value for a range is a mean over photon energy.", "r²SCAN puts the filled d bands of Cu and Au too high, so any transitions from them begin too low, in a true metal by some tenths of an eV.", "The lowest plasmon is taken as the first energy at which ε₁ rises through zero with an ε₂ under 2, or under 5 if that zero is sharp."], "values": {"unscreened_plasma_energy_of_free_electrons_eV": 7.24, "polarisation_of_plasmon_and_onset": "none, as they are those of the mean ε", "lowest_plasmon_eV": null, "interband_onset_eV": null, "reflectance_percent": {"450 nm": 55, "550 nm": 56, "633 nm": 77, "650 nm": 79}, "permittivity_at_633_nm": {"ε1": -12, "ε2": 6.7}, "interband_ε2": {"0.5 eV": 117, "0.75 eV": 48, "1 eV": 18, "1.25 eV": 10, "1.5 eV": 7.7, "2 eV": 5.9, "3 eV": 8.8, "5 eV": 5.0}, "plasmonic_quality_−ε1/ε2_at_633_nm": 1.8, "colour_CIELAB": {"L*": 82, "a*": 11, "b*": 6, "C*": 12}, "sunlight_absorbed_by_an_opaque_piece_percent": 23, "daylight_through_a_10_nm_film_percent": 41, "width_of_hyperbolic_range_eV": 0.0, "absorption_of_a_small_sphere_in_water_um2_per_um3": {"400 to 700 nm": 25, "700 to 1350 nm": 1.9}, "mean_interband_ε2_from_800_to_2500_nm": 32}, "structure": {"cell": {"a": 5.731, "c": 8.07}, "sites": [["Cu", "4c", 0, 0.5, 0], ["Au", "2a", 0, 0, 0], ["Au", "8f", 0.25, 0.25, 0.25], ["In", "2b", 0, 0, 0.5]], "relaxed_in": "r²SCAN", "starting_structure": "a calculated one from the Alexandria database"}, "ground_state": {"method": "r²SCAN", "program": "dft", "energy_above_hull_meV_per_atom": 49, "magnetic_order": "none"}, "notes_on_the_results": {"notes": ["The mean ε₁ first rises through zero at 7.43 eV, but with an ε₂ of 3.7 that is too damped to count as a plasmon. With such a loss a zero counts only if its width is under a fifth of its energy, and this one's width is more than that energy. The mean ε has no plasmon up to 22 eV.", "Up to 8 eV, the mean ε₂ of the transitions between bands has a local peak of 10 at 2.6 eV. It is already over 1 at 0.3 eV, the lowest energy that is looked at, so no onset is given.", "At 633 nm, depending on the polarisation, it reflects 77% across c and 79% along c, a contrast of 2 points.", "The absorption of a small sphere of it in water has no strong, clear peak between 0.5 and 5 eV, but rises to 80 μm² per μm³ by 5 eV. The sphere's plasmon needs ε₁ near −3.5 and a small ε₂.", "From 7.37 eV to 7.77 eV, ε₁ is negative for one polarisation and positive for another, and that is the widest of several such stretches. But to count as hyperbolic it has to be larger in size than ε₂ in both, and no such range is 0.05 eV wide. Within that stretch it comes nearest at 7.62 eV, where ε is 0.05 + 3.7i across c and −0.05 + 3.7i along c."]}, "run_times": {"this_property": ["r²SCAN single point with independent-particle optics (8 atoms, 432 k-points, 114 bands, k·p interpolation between the k-points): 62 s on 4 vCPUs (AMD EPYC)."]}}